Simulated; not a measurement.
{"series": "Selective deposition: H₂ [hydrogen] on what Ru(EtCp)(NC₄H₄) [(ethylcyclopentadienyl)(pyrrolyl)ruthenium] leaves on each surface", "what_changes": "the surface", "about": "These values are gathered from the members' own records, and the series may have further members that aren't given here. A pair of members is compared in the methods that have both. The methods disagree on it if two put it in opposite orders, each by more than any stated margin, and it's otherwise too close to tell if one is within that margin. Signs are counted likewise. A percentage is null where the mean size is within the margin. Agreement between methods doesn't show that they're right.", "quantities": [{"quantity": "the whole molecule's adsorption energy, in eV", "methods_and_checks": ["Plane-wave PAW DFT on slabs in the DFT code. Learned potentials proposed the structures, r²SCAN+rVV10 converged them, and any other method is a single point on those. Energies have no zero-point terms. The fastest of the searched reactions is taken for each member, by transition-state theory at 250 °C and 10 Pa, so its sort can change along the series. No rate can exceed the gas's collisions with a site. A star marks what is bound to the surface, and an amorphous face is one small patch, whose sites may not be typical. A product can fall back until its by-product leaves, or until a further step uses it up, which is assumed to take a second. An H atom that splits off an arriving molecule on a metal is assumed not to return. This method's transition states missed our check against measurements: r²SCAN+rVV10 put 18 of 19, mostly of small molecules on silicon and metals, lower against the gas than experiments do, and was off by 0.38 eV on average (76% of their mean size, or 3.7 decades in a rate at 250 °C), and rev-vdW-DF2 by 0.30 eV (59%). A second check judged r²SCAN+rVV10's mean errors by pass marks that we fixed beforehand. Its measurements are mostly of small molecules, and its desorptions mostly of weakly bound ones, near 200 K. The 55 free-energy barriers to desorption from metals were 22% off, mostly too high, which passes, but is no better than guessing one value for all (rev-vdW-DF2 was 30% off, mostly too low, and misses). Without Au and Ag r²SCAN+rVV10's error is 32%, which would miss. The 31 on bare oxides and graphite were 18% off, which passes (rev-vdW-DF2 was 29% off, and misses). The 20 prefactors of desorption were 1.5 decades off, mostly too high, which only just passes, but is no better than guessing one value for all. The 16 free-energy barriers to a first reaction on metals were 26% off, mostly too low, which misses (rev-vdW-DF2 was 26% off, mostly too low, and misses). The 14 free-energy barriers to a layer's decomposition on metals were 51% off, mostly too high, which misses, and is no better than guessing one value for all (rev-vdW-DF2 was 50% off, and misses). The worst was four times too high, in a perfect layer that left its fragments no free site, and 3 more layers gave no value. The 10 chances that a precursor reacts at a collision were 4.2 decades off, too high in 8, which misses, and is no better than guessing one value for all (rev-vdW-DF2 was 4.0 decades off, too high in 8, and misses). About half of those references are our estimates from the dose that saturates a face, whereas the calculation is for its best site. The 12 chances that H₂ or CH₄ reacts at a collision with a metal were 1.6 decades off, too high in 12, which passes (rev-vdW-DF2 was 1.0 decades off, too high in 10, and passes). The 43 full layers' densities were 27% off, which misses. On metals the outcome was right for 42 of 43 molecules that react on heating, and 18 of 27 that leave whole, which misses. Another 5 of its slowest cases hadn't ended. No rate was checked for a precursor of Mo, Ru or Hf, on a native oxide, or for any precursor on a layer. These are calculated steps on ideal slabs, and no forecast of whether or where a film grows, even where the methods agree. A rule that we built on such steps called 22 of 50 published cases of selective deposition rightly (44%), where always saying “no selectivity” gets 25."], "members": [{"member": "amorphous Al₂O₃ with 7.2 OH per nm²", "note": "The fragment is taken as given. By r²SCAN+rVV10 at 250 °C and 10 Pa it forms at 10^-3.7 s⁻¹ for each site. That first reaction has doubts of its own.", "r²SCAN+rVV10": -0.3, "rev-vdW-DF2": -0.19, "optB88-vdW": -0.17, "HSE06-D3(BJ)": -0.28, "ωB97M-V": -0.3}, {"member": "amorphous HfO₂ with 6.7 OH per nm²", "note": "The fragment is taken as given. By r²SCAN+rVV10 at 250 °C and 10 Pa it forms at 10^-3.9 s⁻¹ for each site. That first reaction has doubts of its own.", "r²SCAN+rVV10": -0.12, "rev-vdW-DF2": -0.11, "optB88-vdW": -0.15, "HSE06-D3(BJ)": -0.15, "ωB97M-V": -0.14}, {"member": "amorphous MoO₃ with 4.1 OH per nm² (a model of molybdenum's native oxide)", "note": "D3's coefficients for Mo switch near these structures, by a step of about 0.17 eV for each such atom, so HSE06-D3(BJ)'s values are less sure. The fragment is taken as given. By r²SCAN+rVV10 at 250 °C and 10 Pa it forms at 10^4.1 s⁻¹ for each site. That first reaction has doubts of its own.", "r²SCAN+rVV10": -0.09, "rev-vdW-DF2": -0.1, "optB88-vdW": -0.13, "HSE06-D3(BJ)": -0.13}, {"member": "amorphous Si₃N₄ with 4.3 NH₂ and 4.3 NH per nm²", "note": "The face has rearranged under the bound molecule, in that 1 of its Ru–N bonds parted. The binding includes that, and no barrier to it was searched for. D3's coefficients for Ru switch near these structures, by a step of about 0.13 eV for each such atom, so HSE06-D3(BJ)'s values are less sure. The fragment is taken as given. By r²SCAN+rVV10 at 250 °C and 10 Pa it forms at 10^-4.8 s⁻¹ for each site. That first reaction has doubts of its own.", "r²SCAN+rVV10": -0.23, "rev-vdW-DF2": -0.16, "optB88-vdW": -0.14, "HSE06-D3(BJ)": -0.21, "ωB97M-V": -0.19}, {"member": "amorphous Ta₂O₅ with 4.7 OH per nm²", "note": "The fragment is taken as given. By r²SCAN+rVV10 at 250 °C and 10 Pa it forms at 10^0.1 s⁻¹ for each site. That first reaction has doubts of its own.", "r²SCAN+rVV10": -0.41, "rev-vdW-DF2": -0.31, "optB88-vdW": -0.3, "HSE06-D3(BJ)": -0.38, "ωB97M-V": -0.45}, {"member": "amorphous WO₃ with 4.1 OH per nm² (a model of tungsten's native oxide)", "note": "The face has rearranged under the bound molecule, in that 1 of its Ru–O bonds parted. The binding includes that, and no barrier to it was searched for. D3's coefficients for W switch near these structures, by a step of about 0.12 eV for each such atom, so HSE06-D3(BJ)'s values are less sure. The fragment is taken as given. By r²SCAN+rVV10 at 250 °C and 10 Pa it forms at 10^4.1 s⁻¹ for each site.", "rev-vdW-DF2": -0.42, "optB88-vdW": -0.39, "HSE06-D3(BJ)": -0.61}, {"member": "hydroxylated monoclinic ZrO₂(-111), with 4.5 bridging OH per nm²", "note": "The fragment is taken as given. By r²SCAN+rVV10 at 250 °C and 10 Pa it forms at 10^-0.4 s⁻¹ for each site. That first reaction has doubts of its own.", "r²SCAN+rVV10": -0.2, "rev-vdW-DF2": -0.17, "optB88-vdW": -0.19, "HSE06-D3(BJ)": -0.2, "ωB97M-V": -0.21}, {"member": "β-Si₃N₄(0001) with 6.0 OH and 6.0 NH per nm²", "note": "The fragment is taken as given. By r²SCAN+rVV10 at 250 °C and 10 Pa it forms at 10^-5.4 s⁻¹ for each site.", "r²SCAN+rVV10": -0.62, "optB88-vdW": -0.52, "ωB97M-V": -0.59}]}, {"quantity": "the energy of the fastest reaction's top, from the reactants, in eV"}, {"quantity": "the fastest reaction's barrier from the bound molecule, in eV"}, {"quantity": "the fastest reaction's effective free-energy barrier G at 250 °C and 10 Pa, in eV, such that its rate for a site is (kT/h) exp(−G/kT)"}]}